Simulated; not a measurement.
{"series": "Ions by the loss of F from CHₙF2, in the gas", "what_changes": "the number of H ligands, n", "about": "These values are gathered from the members' own records, and the series may have further members that aren't given here. A pair of members is compared in the methods that have both. The methods disagree on it if two put it in opposite orders, each by more than any stated margin, and it's otherwise too close to tell if one is within that margin. Signs are counted likewise. A percentage is null where the mean size is within the margin. Agreement between methods doesn't show that they're right.", "quantities": [{"quantity": "the threshold at 0 K of dissociative attachment, with the electron on what is lost, in eV", "methods_and_checks": ["A threshold is the least energy that an electron has to bring for the parts at rest, with no barrier or resonance calculated, and a negative one means that the step gives out energy. Single points in PySCF, in a triple-zeta basis with diffuse functions (quadruple zeta for CCSD(T)), on ωB97X-D3(BJ) structures, with a shared spin–orbit shift and, unless the value is vertical, zero-point energy. A member may never have been made. Each ion has the lowest form that any start reached. Other isomers weren't searched for, and may lie lower. Thresholds of attachment aren't checked against measurements."], "members": [{"member": "e⁻ + CF2 → CF + F⁻", "ωB97M-V": 2.04, "PBE0-D3(BJ)": 2.02, "r²SCAN-D4": 1.99, "B2GP-PLYP-D3(BJ)": 1.84, "CCSD(T)": 1.94}, {"member": "e⁻ + CHF2 → CHF + F⁻", "ωB97M-V": 1.45, "PBE0-D3(BJ)": 1.88, "r²SCAN-D4": 1.83, "B2GP-PLYP-D3(BJ)": 1.55, "CCSD(T)": 1.41}, {"member": "e⁻ + CH2F2 → CH2F + F⁻", "ωB97M-V": 1.76, "PBE0-D3(BJ)": 1.75, "r²SCAN-D4": 1.65, "B2GP-PLYP-D3(BJ)": 1.64, "CCSD(T)": 1.73}], "agreement": {"margin": 0.05, "all methods": {"on_each_member's_sign": {"agree": 3, "disagree": 0}, "on_each_pair's_order": {"agree": 2, "disagree": 1}}, "PBE0-D3(BJ) against ωB97M-V": {"on_each_member's_sign": {"agree": 3, "disagree": 0}, "on_each_pair's_order": {"agree": 2, "disagree": 1}, "mean_difference": 0.133, "mean_absolute_difference_as_percent_of_the_mean_size": 8.8, "mean_absolute_difference_in_changes_between_members_as_percent_of_their_mean_size": 76.3}, "r²SCAN-D4 against ωB97M-V": {"on_each_member's_sign": {"agree": 3, "disagree": 0}, "on_each_pair's_order": {"agree": 2, "disagree": 1}, "mean_difference": 0.0733, "mean_absolute_difference_as_percent_of_the_mean_size": 10.3, "mean_absolute_difference_in_changes_between_members_as_percent_of_their_mean_size": 83.1}, "B2GP-PLYP-D3(BJ) against ωB97M-V": {"on_each_member's_sign": {"agree": 3, "disagree": 0}, "on_each_pair's_order": {"agree": 3, "disagree": 0}, "mean_difference": -0.0733, "mean_absolute_difference_as_percent_of_the_mean_size": 8.0, "mean_absolute_difference_in_changes_between_members_as_percent_of_their_mean_size": 50.8}, "CCSD(T) against ωB97M-V": {"on_each_member's_sign": {"agree": 3, "disagree": 0}, "on_each_pair's_order": {"agree": 3, "disagree": 0}, "mean_difference": -0.0567, "mean_absolute_difference_as_percent_of_the_mean_size": 3.2, "mean_absolute_difference_in_changes_between_members_as_percent_of_their_mean_size": 11.9}}}, {"quantity": "the threshold at 0 K of dissociative ionisation, in eV", "methods_and_checks": ["A threshold is the least energy that an electron has to bring for the parts at rest, with no barrier or resonance calculated, and a negative one means that the step gives out energy. Single points in PySCF, in a triple-zeta basis with diffuse functions (quadruple zeta for CCSD(T)), on ωB97X-D3(BJ) structures, with a shared spin–orbit shift and, unless the value is vertical, zero-point energy. A member may never have been made. Each ion has the lowest form that any start reached. Other isomers weren't searched for, and may lie lower. The check that follows covers only the members that are marked as within it. On 16 measured thresholds of dissociative ionisation (of halomethanes, three hydrides and three carbonyls), ωB97M-V is off by a mean of 0.25 eV (2.1%), which passes the limit of 3% that was set beforehand, as do its trends."], "members": [{"member": "e⁻ + CF2 → CF⁺ + F + 2 e⁻", "note": "It's within the check.", "ωB97M-V": 14.47, "PBE0-D3(BJ)": 14.63, "r²SCAN-D4": 14.73, "B2GP-PLYP-D3(BJ)": 14.43, "CCSD(T)": 14.35}, {"member": "e⁻ + CH2F2 → CH2F⁺ + F + 2 e⁻", "note": "It's within the check.", "ωB97M-V": 14.05, "PBE0-D3(BJ)": 14.13, "r²SCAN-D4": 14.19, "B2GP-PLYP-D3(BJ)": 14.02, "CCSD(T)": 14.07}], "agreement": {"margin": 0.05, "all methods": {"on_each_member's_sign": {"agree": 2, "disagree": 0}, "on_each_pair's_order": {"agree": 1, "disagree": 0}}, "PBE0-D3(BJ) against ωB97M-V": {"on_each_member's_sign": {"agree": 2, "disagree": 0}, "on_each_pair's_order": {"agree": 1, "disagree": 0}, "mean_difference": 0.12, "mean_absolute_difference_as_percent_of_the_mean_size": 0.8, "mean_absolute_difference_in_changes_between_members_as_percent_of_their_mean_size": 19.0}, "r²SCAN-D4 against ωB97M-V": {"on_each_member's_sign": {"agree": 2, "disagree": 0}, "on_each_pair's_order": {"agree": 1, "disagree": 0}, "mean_difference": 0.2, "mean_absolute_difference_as_percent_of_the_mean_size": 1.4, "mean_absolute_difference_in_changes_between_members_as_percent_of_their_mean_size": 28.6}, "B2GP-PLYP-D3(BJ) against ωB97M-V": {"on_each_member's_sign": {"agree": 2, "disagree": 0}, "on_each_pair's_order": {"agree": 1, "disagree": 0}, "mean_difference": -0.035, "mean_absolute_difference_as_percent_of_the_mean_size": 0.2, "mean_absolute_difference_in_changes_between_members_as_percent_of_their_mean_size": 2.4}, "CCSD(T) against ωB97M-V": {"on_each_member's_sign": {"agree": 2, "disagree": 0}, "on_each_pair's_order": {"agree": 1, "disagree": 0}, "mean_difference": -0.05, "mean_absolute_difference_as_percent_of_the_mean_size": 0.5, "mean_absolute_difference_in_changes_between_members_as_percent_of_their_mean_size": 33.3}}}, {"quantity": "the threshold at 0 K of dissociative attachment, with the electron on what remains, in eV", "methods_and_checks": ["A threshold is the least energy that an electron has to bring for the parts at rest, with no barrier or resonance calculated, and a negative one means that the step gives out energy. Single points in PySCF, in a triple-zeta basis with diffuse functions (quadruple zeta for CCSD(T)), on ωB97X-D3(BJ) structures, with a shared spin–orbit shift and, unless the value is vertical, zero-point energy. A member may never have been made. Each ion has the lowest form that any start reached. Other isomers weren't searched for, and may lie lower. Thresholds of attachment aren't checked against measurements."], "members": [{"member": "e⁻ + CF2 → CF⁻ + F", "ωB97M-V": 4.92, "PBE0-D3(BJ)": 4.66, "r²SCAN-D4": 4.58, "B2GP-PLYP-D3(BJ)": 4.75, "CCSD(T)": 4.86}, {"member": "e⁻ + CH2F2 → CH2F⁻ + F", "ωB97M-V": 4.88, "PBE0-D3(BJ)": 4.96, "r²SCAN-D4": 4.94, "B2GP-PLYP-D3(BJ)": 4.91, "CCSD(T)": 4.89}], "agreement": {"margin": 0.05, "all methods": {"on_each_member's_sign": {"agree": 2, "disagree": 0}, "on_each_pair's_order": {"agree": 0, "disagree": 0, "too_close_to_tell": 1}}, "PBE0-D3(BJ) against ωB97M-V": {"on_each_member's_sign": {"agree": 2, "disagree": 0}, "on_each_pair's_order": {"agree": 0, "disagree": 0, "too_close_to_tell": 1}, "mean_difference": -0.09, "mean_absolute_difference_as_percent_of_the_mean_size": 3.5, "mean_absolute_difference_in_changes_between_members_as_percent_of_their_mean_size": null}, "r²SCAN-D4 against ωB97M-V": {"on_each_member's_sign": {"agree": 2, "disagree": 0}, "on_each_pair's_order": {"agree": 0, "disagree": 0, "too_close_to_tell": 1}, "mean_difference": -0.14, "mean_absolute_difference_as_percent_of_the_mean_size": 4.1, "mean_absolute_difference_in_changes_between_members_as_percent_of_their_mean_size": null}, "B2GP-PLYP-D3(BJ) against ωB97M-V": {"on_each_member's_sign": {"agree": 2, "disagree": 0}, "on_each_pair's_order": {"agree": 0, "disagree": 0, "too_close_to_tell": 1}, "mean_difference": -0.07, "mean_absolute_difference_as_percent_of_the_mean_size": 2.0, "mean_absolute_difference_in_changes_between_members_as_percent_of_their_mean_size": null}, "CCSD(T) against ωB97M-V": {"on_each_member's_sign": {"agree": 2, "disagree": 0}, "on_each_pair's_order": {"agree": 0, "disagree": 0, "too_close_to_tell": 1}, "mean_difference": -0.025, "mean_absolute_difference_as_percent_of_the_mean_size": 0.7, "mean_absolute_difference_in_changes_between_members_as_percent_of_their_mean_size": null}}}]}